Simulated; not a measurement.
{"formula": "Rb3Sc2US6", "space_group": "C2/m", "property": "a calculation that gave no result", "of": {"calculation": "an absorption spectrum", "settings": {"gap": "HSE06", "wavelength": 589, "thickness": 500}}, "method": {"name": "an absorption spectrum, for the crystal as relaxed in r²SCAN+rVV10", "program": "dft"}, "notes": ["The remaining notes are on the crystal's structure and ground state.", "A partly filled 5f shell has several states in r²SCAN, and a calculation can end in one that is up to 0.1 eV per atom above the lowest, with another gap and another ranking of the magnetic orders.", "The ground state's moments on uranium are the spins alone, without the orbital moments that spin–orbit coupling brings. The real moments on uranium, and their order, may be quite different, or they may vanish.", "r²SCAN+rVV10 can choose the wrong magnetic order, or give one to a crystal that really has none."], "caution": "The crystal's structure or ground state is in some doubt; see the notes after the results.", "structure": {"cell": {"a": 6.832, "b": 11.832, "c": 7.923, "beta": 106.74}, "sites": [["Rb", "2a", 0, 0, 0], ["Rb", "4g", 0, 0.3363, 0], ["Sc", "4h", 0, 0.1669, 0.5], ["U", "2d", 0, 0.5, 0.5], ["S", "4i", 0.2118, 0, 0.688], ["S", "8j", 0.2386, 0.3245, 0.6892]], "relaxed_in": "r²SCAN+rVV10", "starting_structure": "a calculated one from the Alexandria database"}, "ground_state": {"method": "r²SCAN+rVV10", "program": "dft", "energy_above_hull_meV_per_atom": 13, "magnetic_order": "ferromagnetic", "kind_of_order_is_decided_in_this_method": false}, "notes_on_the_results": {"notes": ["It stopped with an error.", "The remaining notes are on the crystal's structure and ground state.", "The magnetic order is undecided, since the lowest states are too close to rank with confidence.", "In r²SCAN+rVV10, a gap as narrow as this crystal's is often half the real one, or less."]}, "run_times": {"this_calculation": ["r²SCAN+rVV10 single point with independent-particle optics, stopped by an error, 2 runs (12 atoms, 480 k-points, 78 empty bands, spin-polarised): 7.0 to 10 min each on 16 vCPUs (Intel Xeon).", "r²SCAN+rVV10 single point with independent-particle optics, stopped by an error (12 atoms, 480 k-points, 78 empty bands, spin-polarised): 7.8 min on 32 vCPUs (Intel Xeon).", "r²SCAN+rVV10 single point with independent-particle optics (12 atoms, 480 k-points, 1 k-point for the optics, 38 empty bands, spin-polarised): 6.0 min on 16 vCPUs (Intel Xeon).", "Together these used 10 vCPU-hours."]}}